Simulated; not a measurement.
{"formula": "Eu3NpO7", "space_group": "P-1", "property": "plasma frequency and Fermi velocity", "method": {"name": "r²SCAN", "program": "The DFT code and BoltzTraP2 26.3.1", "known_error": "In our tests on 28 metals, its plasma frequencies missed the measured ones by 13% in the median and were mostly too high, most of all in the magnets Fe and FeSn, at 1.7 and 2.6 times the measured."}, "notes": ["BoltzTraP2 interpolated the bands from 946 irreducible k-points. The sums over the Fermi surface are at 300 K, without spin–orbit coupling. The plasma frequency is Drude's, unscreened. All electrons are taken to have one mean free path λ, which isn't calculated. Correlations that make electrons heavier are left out.", "In reality an actinide's 5f bands are much changed by spin–orbit coupling and by correlation, which are left out, so these figures are only a rough guide wherever those bands reach the Fermi level.", "r²SCAN puts europium's filled 4f states too high, so the real crystal may be a semiconductor, with no Fermi surface.", "These are the figures of the magnetic order that is given, and can change much with that order.", "The remaining notes are on the crystal's structure and ground state.", "r²SCAN can make the volume of a compound of divalent Eu 5% too small. It also binds trivalent Eu too weakly, by about 0.6 eV for each Eu atom beyond its usual error, in our test against measurement.", "A partly filled 5f shell has several states in r²SCAN, and a calculation can end in one that is up to 0.1 eV per atom above the lowest, with another gap and another ranking of the magnetic orders.", "The ground state's moments on neptunium are the spins alone, without the orbital moments that spin–orbit coupling brings. The real moments on neptunium, and their order, may be quite different, or they may vanish.", "r²SCAN can give a metal moments that are too large, or that the real one lacks, and can choose the wrong order."], "caution": "The crystal's structure or ground state is in some doubt; see the notes after the results.", "values": {"plasma_frequency_eV": 0.3, "rms_fermi_velocity_1e5_m_per_s": 0.21, "resistivity_times_mean_free_path_1e-16_ohm_m2": 127, "lowest_plasma_frequency_eV": 0.2, "highest_plasma_frequency_eV": 0.36, "resistivity_times_mean_free_path_along_best_axis_1e-16_ohm_m2": 93.3, "resistivity_times_mean_free_path_along_worst_axis_1e-16_ohm_m2": 243, "spin_polarisation_of_current_percent": 100}, "structure": {"cell": {"a": 6.592, "b": 6.651, "c": 7.978, "alpha": 89.69, "beta": 72.7, "gamma": 81.81}, "sites": [["Eu", "2i", 0.003, 0.5389, 0.2482], ["Eu", "2i", 0.4656, 0.2772, 0.3803], ["Eu", "2i", 0.4837, 0.2626, 0.8864], ["Np", "1a", 0, 0, 0], ["Np", "1b", 0, 0, 0.5], ["O", "2i", 0.0604, 0.2842, 0.0175], ["O", "2i", 0.0669, 0.29, 0.4536], ["O", "2i", 0.0937, 0.8867, 0.2251], ["O", "2i", 0.3078, 0.9336, 0.4722], ["O", "2i", 0.3281, 0.9368, 0.8795], ["O", "2i", 0.3566, 0.4345, 0.6659], ["O", "2i", 0.3603, 0.4481, 0.1554]], "relaxed_in": "r²SCAN", "starting_structure": "a guess, made by putting other elements into another crystal's structure, and relaxing or resizing it with learned potentials"}, "ground_state": {"method": "r²SCAN", "program": "dft", "energy_above_hull_meV_per_atom": 0, "magnetic_order": "ferrimagnetic"}, "notes_on_the_results": {"notes": ["The plasma frequency is 0.36 eV at 15° from [110], 0.31 at 6° from c and 0.20 at 13° from [1−10], with a root mean square of 0.30.", "The resistivity times λ is 93.3 × 10⁻¹⁶ Ω m² at 19° from [110], 113 at 4° from c and 243 at 13° from [1−10], with a harmonic mean of 127.", "The mean plasma frequency is 0.30 eV for the majority spin and 0.00 eV for the minority spin, which add in squares. In these sums the two spins have 1.20 and 0.00 states per eV and atom. With one relaxation time, the current's spin polarisation is 100%, in favour of the majority spin.", "The remaining notes are on the crystal's structure and ground state.", "Its Eu has a moment of about 6 μB, which marks it as trivalent, or nearly so. The real trivalent ion has no moment in its ground state, since its orbital moment, which is left out here, cancels its spin. r²SCAN also puts its one empty majority-spin 4f level at or just above the Fermi level, which closes any real gap or makes it far too narrow.", "The ground state's Fermi level lies less than 0.1 eV above a gap of about 0.3 eV, with 2 electrons between them for every 22 atoms. r²SCAN puts europium's filled 4f states too high, which often closes a gap, and then makes its magnetic order unreliable. In that functional the crystal's electrons nearly fill whole bands, so the real one may well be a semiconductor. r²SCAN puts the filled 5f levels of neptunium too high and the empty ones too low, which can close a gap, and then makes its magnetic order unreliable. Such salts are usually insulators, so the real crystal may well have a gap."]}, "run_times": {"this_property": ["r²SCAN single point with band energies, 11 runs (22 atoms, 320 k-points, spin-polarised): from 12 min to 20 min (both of those: bands at 176 k-points) on 16 vCPUs (Intel Xeon), summing to 2.9 h.", "BoltzTraP2, band interpolation and Boltzmann transport, 3 runs (22 atoms): from 4 s (11 bands, 123 irreducible k-points) to 4 s (12 bands, 946 irreducible k-points) on 4 vCPUs, summing to 12 s.", "Together these used 46 vCPU-hours."]}}